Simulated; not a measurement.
{"material": "amorphous SiO₂/largely crystalline HfO₂ with an oxide layer of 75% Al and 25% Y", "family": "dipole layers between amorphous silica and largely crystalline hafnia", "design": {"dopant": "Al", "codopant": "Y", "share": 25}, "added_cations_1e14_per_cm2": {"Al": 5.44, "Y": 1.81}, "method": "Learned potentials made this structure. NEP89 quenched the two films, and PET-MAD relaxed them, and then, with every mass set to 25 u, melted the middle of the stack at 5000 K, held it at 3200 K for 4.5 ps, cooled it to 1400 K in 9 ps and then to 100 K, and relaxed it. r²SCAN at 500 eV (PAW, Γ point, dipole correction) then relaxed it for up to 12 steps, towards 0.12 eV/Å. Atoms tagged 0 stayed where the potentials put them, and those tagged 2 moved as one body. The undoped stacks' and crystalline oxides' values were calculated beforehand in the DFT code, with the same PAW files. A threshold shift is the vacuum step of a blank, which is the same stack with a layer of HfO₂, less this stack's.", "check_against_measurements": "This method missed its check: for six elements, differences between mean shifts were 0.32 V off, where 0.25 was allowed and predicting no change gives 0.44. That supports a large change's direction, and not its size. The other quantities are unchecked. Measured with Al alone, in other stacks: +40 mV for each 10¹⁴/cm² (Suarez-Segovia et al., IEEE Electron Device Letters), and +0.12 V for 0.56 nm of its oxide (Zheng et al., IEEE Transactions on Electron Devices, 2022). Measured with Y alone, in other stacks: −0.14 V for 0.1 nm of its oxide, and −0.22 V for 0.7 nm (Zheng et al., IEEE Transactions on Electron Devices, 2022).", "limits": "There is no silicon channel, gate metal or fixed charge, and the layer was put at the interface by hand. The potentials have no explicit long-range electrostatics. PET-MAD's energies favour large dipoles more than r²SCAN's do, so it probably exaggerates differences between layers. The slab's free faces can set its gap. The melt's height is fixed by an assumed volume for each oxide, which the added thickness mostly repeats.", "note": "This is one small glass. Its step scatters from glass to glass by 0.6 to 1.2 V, depending on the layer, so only the mean of many is a prediction. A state's shares are as the DFT code divides it among the atoms, and another division would give other shares.", "zero_of_the_shifts": "The blank only adds HfO₂ to HfO₂, which should shift nothing, yet its vacuum step lies 0.26 ± 0.05 V from that of the stack with no layer, for an unknown cause. So the zero of these shifts is unsure by about that much, and those from the blank were mostly more negative than the measured ones. This layer's mean shift is negative from the blank and positive from the stack with no layer, so the calculation doesn't show which way it moves a threshold.", "threshold_shift_of_all_cells_V": {"mean": -0.074, "standard_error": 0.081, "cells": 128, "mean_from_the_stack_with_no_layer": 0.19}, "r2SCAN": {"vacuum_step_hafnia_less_silica_eV": -1.175, "slab_gap_eV": 4.622, "highest_filled_state_shares": {"O": 0.96, "Si": 0.01, "Hf": 0.03, "Al": 0.01, "Y": 0.0}, "lowest_empty_state_shares": {"O": 0.38, "Si": 0.0, "Hf": 0.61, "Al": 0.01, "Y": 0.0}, "threshold_shift_V": -0.602, "largest_force_left_eV_per_angstrom": 0.101, "dopants": {"Al": {"effective_coordination_number": 4.06, "oxygen_bond_angstrom": 1.789, "share_of_its_oxygens_on_Si": 0.57, "share_of_its_oxygens_on_Hf": 0.57}, "Y": {"effective_coordination_number": 4.72, "oxygen_bond_angstrom": 2.27, "share_of_its_oxygens_on_Si": 0.82, "share_of_its_oxygens_on_Hf": 0.27}}, "Si_O_Si_bridges": 37, "oxygens_on_one_Si": 22, "O_O_bonds": 0}, "structure_from_the_learned_potentials": {"cell_angstrom": [10.5, 10.5, 29.0], "elements": "O O Si O Si Si Si O O O O Si O O O O O O O Si O Si O Si O Si Si O O Si O Si O O O O O Si O O Si O Si Si O O Si O O O O Si Si O O O Si O Si O O O O O O O O Si O Si Si O O O O O Hf O O Hf Hf Hf O O Hf O O O O O Hf O O Hf Hf Hf Hf O O O O O Hf O Hf O O O Hf O O O O O O O Hf Hf Hf Hf Hf O Hf Hf O O O O O O Hf O O Hf O O O Hf O O Hf O O O Al O O O O O O Y Al Al O Al O O Y O Al O Al O", "tags": "10101110010010010110101010010010010000111011101000000100111001110110001011212111111121122221121212111121122121122222111111212111111121111221111111111111111111111111", "positions_angstrom": [[3.475, 1.39, 10.044], [4.858, 1.587, 7.633], [4.992, 6.888, 9.502], [4.294, 5.002, 6.711], [0.19, 4.735, 13.861], [9.75, 1.391, 10.887], [1.124, 8.242, 14.739], [9.667, 4.363, 6.116], [8.791, 8.791, 8.259], [9.836, 2.85, 10.231], [9.619, 6.216, 7.779], [8.195, 3.984, 6.736], [4.257, 5.816, 10.426], [8.882, 0.385, 5.164], [7.023, 5.058, 6.38], [10.269, 5.623, 12.53], [2.601, 3.229, 5.9], [8.483, 1.383, 11.918], [7.167, 3.144, 10.59], [2.325, 1.642, 6.0], [2.151, 1.217, 14.017], [7.65, 1.052, 6.01], [3.635, 6.335, 12.841], [9.894, 7.629, 8.515], [7.154, 5.838, 14.664], [5.708, 5.776, 6.968], [1.197, 8.036, 6.24], [6.332, 2.839, 15.713], [0.794, 8.129, 7.837], [0.125, 5.529, 6.685], [5.708, 8.142, 10.214], [8.999, 10.402, 8.265], [2.305, 1.253, 7.604], [0.744, 8.307, 13.186], [0.942, 1.291, 5.258], [7.701, 0.554, 7.562], [5.988, 5.991, 8.556], [3.509, 1.893, 8.51], [6.222, 0.747, 10.485], [7.229, 9.516, 12.226], [4.445, 5.286, 11.944], [0.524, 9.231, 5.387], [6.832, 6.614, 13.282], [6.117, 9.542, 13.462], [1.552, 5.248, 14.466], [8.339, 3.732, 8.333], [5.315, 2.209, 16.885], [3.242, 3.494, 8.52], [4.696, 9.592, 7.076], [5.389, 7.23, 6.306], [7.774, 2.646, 5.957], [4.857, 0.524, 6.375], [4.173, 8.086, 6.984], [8.65, 5.22, 10.444], [3.883, 7.493, 8.478], [3.593, 0.827, 5.391], [8.483, 3.739, 9.9], [6.078, 7.955, 13.838], [9.316, 6.272, 11.41], [1.544, 5.079, 7.345], [6.196, 0.616, 5.477], [6.167, 2.03, 12.853], [0.352, 0.673, 11.82], [9.876, 7.424, 10.276], [0.556, 6.672, 5.619], [9.33, 0.246, 9.805], [8.23, 7.07, 12.387], [10.387, 0.167, 5.744], [2.803, 8.039, 6.123], [2.924, 4.26, 7.115], [6.945, 1.799, 11.453], [10.269, 0.291, 7.355], [4.99, 2.805, 20.586], [8.486, 0.928, 20.966], [6.068, 4.554, 22.012], [0.298, 1.211, 19.384], [1.793, 6.3, 22.989], [4.998, 6.308, 20.568], [6.449, 0.05, 14.659], [1.365, 6.218, 19.299], [3.238, 4.627, 17.186], [3.694, 8.012, 17.26], [4.027, 3.75, 12.121], [8.479, 8.18, 21.026], [9.478, 1.052, 22.767], [7.519, 9.739, 19.223], [0.332, 4.396, 19.548], [6.066, 1.054, 22.019], [8.264, 2.802, 23.113], [3.122, 8.052, 22.95], [6.956, 6.306, 21.394], [4.082, 4.942, 15.319], [4.099, 1.572, 16.053], [1.793, 9.798, 22.992], [4.047, 8.054, 21.105], [6.956, 2.803, 21.394], [1.636, 2.747, 19.305], [8.262, 6.296, 23.109], [9.968, 6.25, 18.107], [10.136, 9.696, 18.095], [0.296, 1.749, 15.85], [2.963, 4.561, 19.257], [9.48, 4.552, 22.754], [5.322, 9.018, 17.2], [2.216, 1.001, 16.059], [3.118, 1.05, 22.94], [0.041, 2.794, 22.05], [7.737, 6.358, 19.482], [6.956, 9.804, 21.397], [8.452, 4.563, 21.044], [2.487, 6.313, 21.104], [8.261, 9.798, 23.12], [0.04, 6.299, 22.053], [0.04, 9.798, 22.062], [6.065, 8.054, 22.021], [0.753, 4.547, 23.826], [4.071, 4.56, 21.118], [4.049, 1.043, 21.085], [6.095, 5.059, 16.204], [8.791, 4.557, 18.969], [0.064, 1.328, 13.855], [2.863, 1.061, 19.374], [9.478, 8.052, 22.762], [8.994, 7.989, 19.011], [3.12, 4.554, 22.938], [3.08, 8.09, 19.187], [9.741, 4.743, 15.291], [2.486, 9.741, 21.111], [5.89, 1.197, 17.961], [7.694, 2.804, 19.478], [9.434, 9.508, 16.15], [5.004, 9.8, 20.558], [0.753, 1.052, 23.836], [8.821, 1.155, 18.849], [4.857, 6.294, 17.242], [2.134, 2.898, 17.313], [8.099, 0.301, 16.983], [1.792, 2.799, 22.987], [0.752, 8.046, 23.834], [2.474, 9.857, 17.372], [1.563, 9.846, 19.185], [2.156, 6.296, 17.458], [7.89, 5.138, 17.104], [2.535, 2.861, 21.146], [6.552, 10.101, 17.707], [0.475, 8.011, 19.706], [4.828, 9.978, 12.503], [0.189, 3.227, 13.318], [2.634, 7.674, 15.19], [9.297, 10.143, 14.159], [6.046, 5.621, 12.303], [9.487, 9.186, 12.258], [9.224, 6.303, 16.411], [3.053, 6.056, 14.389], [9.322, 2.908, 17.693], [9.487, 3.017, 15.963], [10.332, 7.518, 15.522], [5.038, 3.685, 17.561], [3.743, 1.664, 12.167], [8.376, 7.951, 16.954], [6.969, 1.739, 14.447], [0.965, 9.746, 15.419], [5.861, 9.635, 11.021], [8.639, 2.207, 14.648]]}, "structure_after_r2SCAN": {"cell_angstrom": [10.5, 10.5, 29.0], "elements": "O O Si O Si Si Si O O O O Si O O O O O O O Si O Si O Si O Si Si O O Si O Si O O O O O Si O O Si O Si Si O O Si O O O O Si Si O O O Si O Si O O O O O O O O Si O Si Si O O O O O Hf O O Hf Hf Hf O O Hf O O O O O Hf O O Hf Hf Hf Hf O O O O O Hf O Hf O O O Hf O O O O O O O Hf Hf Hf Hf Hf O Hf Hf O O O O O O Hf O O Hf O O O Hf O O Hf O O O Al O O O O O O Y Al Al O Al O O Y O Al O Al O", "tags": "10101110010010010110101010010010010000111011101000000100111001110110001011212111111121122221121212111121122121122222111111212111111121111221111111111111111111111111", "positions_angstrom": [[3.501, 1.388, 10.04], [4.858, 1.587, 7.633], [5.005, 6.903, 9.487], [4.294, 5.002, 6.711], [0.338, 4.779, 13.758], [9.806, 1.435, 10.823], [1.222, 8.326, 14.568], [9.667, 4.363, 6.116], [8.791, 8.791, 8.259], [9.886, 2.887, 10.169], [9.619, 6.216, 7.779], [8.195, 3.984, 6.736], [4.278, 5.807, 10.38], [8.882, 0.385, 5.164], [7.023, 5.058, 6.38], [10.42, 5.684, 12.449], [2.601, 3.229, 5.9], [8.546, 1.425, 11.858], [7.219, 3.212, 10.602], [2.325, 1.642, 6.0], [2.263, 1.294, 13.906], [7.65, 1.052, 6.01], [3.774, 6.443, 12.75], [9.894, 7.629, 8.515], [7.301, 5.883, 14.563], [5.708, 5.776, 6.968], [1.197, 8.036, 6.24], [6.458, 2.883, 15.616], [0.794, 8.129, 7.837], [0.125, 5.529, 6.685], [5.732, 8.164, 10.176], [8.999, 10.402, 8.265], [2.305, 1.253, 7.604], [0.862, 8.389, 13.012], [0.942, 1.291, 5.258], [7.701, 0.554, 7.562], [5.988, 5.991, 8.556], [3.509, 1.893, 8.51], [6.284, 0.796, 10.42], [7.301, 9.541, 12.112], [4.545, 5.33, 11.896], [0.524, 9.231, 5.387], [6.94, 6.655, 13.196], [6.216, 9.572, 13.372], [1.71, 5.266, 14.366], [8.339, 3.732, 8.333], [5.418, 2.275, 16.767], [3.242, 3.494, 8.52], [4.696, 9.592, 7.076], [5.389, 7.23, 6.306], [7.774, 2.646, 5.957], [4.857, 0.524, 6.375], [4.173, 8.086, 6.984], [8.735, 5.257, 10.421], [3.883, 7.493, 8.478], [3.593, 0.827, 5.391], [8.528, 3.781, 9.887], [6.19, 7.991, 13.765], [9.42, 6.308, 11.37], [1.544, 5.079, 7.345], [6.196, 0.616, 5.477], [6.234, 2.049, 12.807], [0.432, 0.738, 11.728], [9.95, 7.456, 10.24], [0.556, 6.672, 5.619], [9.358, 0.247, 9.795], [8.341, 7.11, 12.336], [10.387, 0.167, 5.744], [2.803, 8.039, 6.123], [2.924, 4.26, 7.115], [7.002, 1.835, 11.404], [10.269, 0.291, 7.355], [5.065, 2.889, 20.392], [8.553, 1.01, 20.774], [6.134, 4.637, 21.821], [0.382, 1.278, 19.204], [1.859, 6.383, 22.798], [5.073, 6.391, 20.374], [6.568, 0.075, 14.568], [1.459, 6.301, 19.113], [3.324, 4.699, 17.005], [3.782, 8.084, 17.09], [4.124, 3.805, 12.126], [8.546, 8.257, 20.842], [9.544, 1.134, 22.575], [7.607, 9.798, 19.041], [0.426, 4.478, 19.391], [6.132, 1.136, 21.828], [8.33, 2.884, 22.922], [3.189, 8.135, 22.759], [7.022, 6.389, 21.202], [4.23, 5.036, 15.166], [4.209, 1.638, 15.924], [1.859, 9.88, 22.801], [4.123, 8.136, 20.925], [7.023, 2.886, 21.203], [1.714, 2.82, 19.119], [8.328, 6.379, 22.918], [10.07, 6.334, 17.936], [10.232, 9.75, 17.918], [0.392, 1.803, 15.735], [3.043, 4.638, 19.065], [9.546, 4.635, 22.562], [5.41, 9.086, 17.032], [2.322, 1.08, 15.93], [3.185, 1.132, 22.748], [0.108, 2.877, 21.859], [7.822, 6.436, 19.301], [7.023, 9.886, 21.206], [8.512, 4.641, 20.862], [2.57, 6.388, 20.921], [8.328, 9.88, 22.928], [0.107, 6.382, 21.862], [0.106, 9.88, 21.871], [6.132, 8.136, 21.829], [0.819, 4.63, 23.635], [4.141, 4.644, 20.933], [4.122, 1.129, 20.896], [6.199, 5.126, 16.102], [8.898, 4.634, 18.808], [0.156, 1.372, 13.749], [2.942, 1.143, 19.174], [9.544, 8.135, 22.571], [9.082, 8.062, 18.842], [3.187, 4.636, 22.747], [3.152, 8.156, 19.008], [9.877, 4.802, 15.166], [2.566, 9.827, 20.924], [5.987, 1.253, 17.838], [7.768, 2.889, 19.293], [9.527, 9.561, 15.989], [5.076, 9.881, 20.364], [0.819, 1.135, 23.644], [8.899, 1.233, 18.674], [4.945, 6.361, 17.116], [2.221, 2.975, 17.127], [8.187, 0.368, 16.816], [1.858, 2.882, 22.796], [0.818, 8.129, 23.643], [2.556, 9.913, 17.202], [1.645, 9.915, 19.008], [2.241, 6.366, 17.269], [8.011, 5.193, 16.958], [2.611, 2.94, 20.958], [6.643, 10.164, 17.533], [0.556, 8.083, 19.555], [4.911, 10.006, 12.444], [0.321, 3.274, 13.211], [2.729, 7.765, 15.038], [9.369, 10.197, 14.008], [6.153, 5.668, 12.209], [9.579, 9.24, 12.115], [9.318, 6.376, 16.243], [3.169, 6.149, 14.276], [9.444, 2.981, 17.552], [9.598, 3.091, 15.828], [10.435, 7.591, 15.346], [5.118, 3.751, 17.422], [3.812, 1.716, 12.155], [8.461, 8.004, 16.767], [7.088, 1.765, 14.366], [1.051, 9.833, 15.235], [5.906, 9.679, 10.94], [8.752, 2.268, 14.524]]}, "run_times": ["melt and quench of 2 cells with the learned potential PET-MAD, 64 runs (164 atoms): 2,008 to 5,995 s each on 4 vCPUs (AMD EPYC, Intel Xeon).", "r²SCAN relaxation, 128 runs (164 atoms): 88 to 833 s each on 16 vCPUs (AMD EPYC, Intel Xeon).", "HSE06 single point, 4 runs (164 atoms): 411 to 614 s each on 16 vCPUs (AMD EPYC)."]}